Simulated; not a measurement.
{"formula": "NaSn2SbBr8", "space_group": "P2/m", "property": "band gap", "method": {"name": "HSE06, without phonons or spin–orbit coupling, but for the values that name the coupling", "program": "dft", "known_error": "In our tests on 31 oxides and halides of Zn, Cd, Ga, In, Ge, Sn or Sb, HSE06's gap was nearly always narrower than the measured one, by 0.55 eV on average."}, "notes": ["HSE06's band edges were sought on its k-mesh, at points where the ground state's bands lie at or near their edges, and where its own levels pointed to a narrower gap. So a place that symmetry doesn't fix is usually taken from those bands, and is only rough.", "The change that spin–orbit coupling makes to the gap is from HSE06 made self-consistent with it.", "Coordinates of k are in the reciprocal axes of the conventional cell."], "values": {"band_gap_eV": 2.04, "gap_type": "indirect", "valence_top_at": "zone-boundary point k = (0, 0.5, 0)", "conduction_bottom_at": "zone-boundary point k = (0.5, 0.5, 0)", "least_direct_gap_eV": 2.51, "least_direct_gap_at": "near k = (0.21, 0.5, 0.17)", "band_gap_with_spin_orbit_eV": 1.87, "least_direct_gap_with_spin_orbit_eV": 2.4}, "structure": {"cell": {"a": 6.662, "b": 8.427, "c": 7.078, "beta": 91.3}, "sites": [["Na", "1a", 0, 0, 0], ["Sn", "2l", 0.5, 0.2473, 0.5], ["Sb", "1b", 0, 0.5, 0], ["Br", "2m", 0.2583, 0, 0.6504], ["Br", "2n", 0.2246, 0.5, 0.6707], ["Br", "4o", 0.2478, 0.2572, 0.1478]], "relaxed_in": "r²SCAN+rVV10", "starting_structure": "a calculated one from the Alexandria database"}, "ground_state": {"method": "r²SCAN+rVV10", "program": "dft", "energy_above_hull_meV_per_atom": 42, "band_gap_eV": 1.69, "band_gap_with_spin_orbit_eV": 1.54, "magnetic_order": "none"}, "run_times": {"this_property": ["HSE06 single point with band energies, 2 runs (12 atoms): 16 s (12 k-points, bands at 3 k-points) and 18 s (36 k-points, bands at 8 k-points) on 16 vCPUs (Intel Xeon).", "HSE06+SOC single point with band energies (12 atoms, 12 k-points, bands at 3 k-points): 90 s on 16 vCPUs (Intel Xeon).", "Together these used 33 vCPU-minutes."]}}